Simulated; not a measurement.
{"formula": "YAsO3", "space_group": "R-3", "property": "refractive index and optical absorption", "method": {"name": "r²SCAN+rVV10 by independent particles, moved to HSE06's gap, without excitons, local fields, phonons or spin–orbit coupling", "program": "dft", "known_error": "In our tests on 54 crystals with direct gaps over 1.2 eV, it missed the refractive index measured below the gap by 3% on average, while Abbe numbers were about a quarter too high, and absorption near the edge was often only half the measured."}, "notes": ["Local fields would lower the index and the absorption most for light polarised perpendicular to its layers. In our tests on four layered semiconductors, that index less the one within the layers was 0.2 to 0.6 too high, so a large birefringence may be half the real one, and a small one many times too small or of the wrong sign.", "Coordinates of k are in the reciprocal axes of the conventional cell.", "The remaining notes are on the crystal's structure and ground state.", "The gap in r²SCAN+rVV10 is typically 20 to 30% too narrow, by our tests."], "caution": "The crystal's structure or ground state is in some doubt; see the notes after the results.", "values": {"refractive_index_at_long_wavelengths": 1.85, "electronic_permittivity": 3.41, "refractive_index_at_589_nm": 1.88, "refractive_index_at_589_nm_by_polarisation": {"across c": 1.9, "along c": 1.84}, "birefringence_at_long_wavelengths": 0.051, "birefringence_at_589_nm": 0.058, "abbe_number": 35, "onset_of_direct_absorption_at_1_per_μm_eV": 5.71, "onset_above_band_gap_eV": 0.08, "onset_of_direct_absorption_at_10_per_μm_eV": 5.77, "direct_absorption_at_589_nm_per_μm": 0, "efficiency_of_an_ideal_solar_cell_0.5_μm_thick_by_direct_absorption_percent": 0.0}, "structure": {"cell": {"a": 6, "c": 16.098}, "sites": [["Y", "6c", 0, 0, 0.133], ["As", "6c", 0, 0, 0.3139], ["O", "18f", 0.0506, 0.4972, 0.4154]], "relaxed_in": "r²SCAN+rVV10", "starting_structure": "a calculated one from the Alexandria database"}, "ground_state": {"method": "r²SCAN+rVV10", "program": "dft", "energy_above_hull_meV_per_atom": 156, "magnetic_order": "none"}, "notes_on_the_results": {"notes": ["Every transition is moved up by 0.96 eV, which makes the least direct gap 5.71 eV, as in HSE06. The band gap in HSE06 is 5.63 eV, and without phonons nothing is absorbed between the two.", "The transition across r²SCAN+rVV10's least direct gap, at the zone-boundary point k = (0, 0, 1.5), is allowed: its Kane energy 2|p|²/m is 1.75 eV, as a mean over polarisations (0.00 across c and 5.2 along c).", "Up to 13 eV, the mean ε₂, smoothed by 0.1 eV, has peaks of 2.9 at 6.0 eV, 3.8 at 7.3 eV and 5.9 at 9.6 eV.", "The onsets share the error of HSE06's gap. In our tests on crystals other than halides to which it gave 4 to 6 eV, HSE06 missed 14 measured band gaps by 0.4 eV on average, nearly always too narrow, and 28 edges of absorption by as much, either way.", "The remaining notes are on the crystal's structure and ground state.", "Another structure of this formula, one built by analogy with a form of LaAsO₃, in space group P2_1/m, lies 82 meV per atom below the crystal."]}, "run_times": {"this_property": ["HSE06 single point with band energies (10 atoms, 50 k-points, bands at 6 k-points): 15 s on 16 vCPUs (AMD EPYC).", "r²SCAN+rVV10 single point with independent-particle optics (10 atoms, 100 k-points, 89 bands, k·p interpolation between the k-points): 33 s on 4 vCPUs (AMD EPYC).", "r²SCAN+rVV10 single point with independent-particle optics (10 atoms, 100 k-points, 1 k-point for the optics, 32 empty bands): 17 s on 4 vCPUs (AMD EPYC).", "Together these used 7.3 vCPU-minutes."]}}